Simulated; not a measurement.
{"formula": "NiSiSb", "space_group": "P2_1/c", "property": "electric field gradients and quadrupole couplings", "method": {"name": "r²SCAN", "program": "our DFT code", "known_error": "In our tests on 74 crystals, 83 quadrupole couplings of various elements lay typically 10% from the measured ones, and within 25% four times in five, though small ones can be far off."}, "notes": ["The gradients are for atoms at rest. Vzz is the tensor's principal value of largest size. A coupling is the size of eQVzz/h, for the isotope's tabulated quadrupole moment Q (Stone, IAEA, INDC(NDS)-0833, 2021).", "Spin–orbit coupling is left out, which can move the gradients at and beside Sb. In our tests it moved some heavy elements' by next to nothing, and Bi's in Bi₂Se₃ by over half.", "The gradient at Ni is less sure than the known error says. In our repeats of gradients over 0.3 × 10²¹ V/m² that passed our other checks, our DFT code's and VASP's sizes differed by over a quarter at 17 of 48 sites of Ni and 12 of 44 of Ir, against 4% of all others."], "caution": "Some of these results are doubtful; see the notes after them.", "structure": {"cell": {"a": 6.242, "b": 6.098, "c": 6.215, "beta": 119.95}, "sites": [["Ni", "4e", 0.21, 0.0116, -0.0032], ["Si", "4e", 0.1475, 0.1485, 0.3078], ["Sb", "4e", 0.3412, 0.6228, 0.1884]], "relaxed_in": "r²SCAN", "starting_structure": "a guess, made by putting other elements into a known structure and scaling its cell"}, "values": {"sites": {"Ni": {"Vzz_1e21_V_per_m2": -1.26, "asymmetry": 0.54, "isotope": "61Ni", "quadrupole_coupling_size_MHz": 4.92, "highest_NQR_line_MHz": 2.58}, "Si": {"Vzz_1e21_V_per_m2": -5.24, "asymmetry": 0.66}, "Sb": {"Vzz_1e21_V_per_m2": 9.94, "asymmetry": 0.38, "Vzz_axis": "along a", "isotope": "121Sb", "quadrupole_coupling_size_MHz": 131, "highest_NQR_line_MHz": 38.1}}}, "ground_state": {"method": "r²SCAN", "program": "our DFT code", "energy_above_hull_meV_per_atom": 181, "magnetic_order": "none"}, "notes_on_the_results": {"notes": ["By Löwdin's projections, Sb's p orbital along the axis of Vzz holds 1.06 electrons, and the two across it 1.12 each on average. These counts move charge from anions to cations, so they compare only between sites with like neighbours, and to about 0.03 electron. In our tests an imbalance of under 0.2 electron followed the gradient poorly.", "At Ni and Si, a coarser mesh of k-points may change the gradient by up to a quarter, or by 0.04 × 10²¹ V/m² where it is small.", "The remaining notes are on the crystal's structure and ground state.", "Another structure of this formula, one built by analogy with a form of PtSiSb, in space group Pbca, lies 12 meV per atom below the crystal."]}, "run_times": {"this_property": ["Our DFT code, r²SCAN single point with electric field gradients, 2 runs (12 atoms): 14 s (432 k-points) and 23 s (900 k-points) on 16 vCPUs (AMD EPYC).", "Our DFT code, r²SCAN single point (12 atoms, 432 k-points): 18 s on 16 vCPUs (AMD EPYC).", "Together these used 15 vCPU-minutes."]}}